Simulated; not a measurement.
{"formula": "PbBi6O4(PO4)4", "space_group": "P-1", "property": "electric field gradients and quadrupole couplings", "method": {"name": "r²SCAN", "program": "dft", "known_error": "In our tests on 74 crystals, 83 quadrupole couplings of various elements lay typically 10% from the measured ones, and within 25% four times in five, though small ones can be far off."}, "notes": ["The gradients are for atoms at rest. Vzz is the tensor's principal value of largest size. A coupling is the size of eQVzz/h, for the isotope's tabulated quadrupole moment Q (Stone, IAEA, INDC(NDS)-0833, 2021, and for Bi arXiv:2503.19488). A site's number counts its element's sites in the structure's order. The gradients are calculated with harder PAW data than usual, which can change the gradients at elements other than Bi by about a tenth.", "Spin–orbit coupling is left out, which can move the gradients at and beside Pb and Bi. In our tests it moved some heavy elements' by next to nothing, and Bi's in Bi₂Se₃ by over half.", "The remaining notes are on the crystal's structure and ground state.", "With spin–orbit coupling a gap in r²SCAN is usually too narrow, so it needn't be nearer the real one than the gap without."], "caution": "Some of these results are doubtful; see the notes after them.", "values": {"sites": {"Pb": {"Vzz_1e21_V_per_m2": 7.08, "asymmetry": 0.82}, "Bi1": {"Vzz_1e21_V_per_m2": -61.8, "asymmetry": 0.41, "Vzz_axis": "at 13° to its shortest bond (to O)", "isotope": "209Bi", "quadrupole_coupling_size_MHz": 631, "highest_NQR_line_MHz": 104}, "Bi2": {"Vzz_1e21_V_per_m2": -47.4, "asymmetry": 0.2, "Vzz_axis": "at 16° to its shortest bond (to O)", "isotope": "209Bi", "quadrupole_coupling_size_MHz": 483, "highest_NQR_line_MHz": 80.3}, "Bi3": {"Vzz_1e21_V_per_m2": -32.7, "asymmetry": 0.23, "Vzz_axis": "at 17° to its shortest bond (to O)", "isotope": "209Bi", "quadrupole_coupling_size_MHz": 333, "highest_NQR_line_MHz": 55.3}, "P1": {"Vzz_1e21_V_per_m2": 0.49, "asymmetry": 0.99}, "P2": {"Vzz_1e21_V_per_m2": 0.85, "asymmetry": 0.58}, "O1": {"Vzz_1e21_V_per_m2": 7.73, "asymmetry": 0.61, "isotope": "17O", "quadrupole_coupling_size_MHz": 4.78, "highest_NQR_line_MHz": 1.35}, "O2": {"Vzz_1e21_V_per_m2": 8.69, "asymmetry": 0.28, "isotope": "17O", "quadrupole_coupling_size_MHz": 5.38, "highest_NQR_line_MHz": 1.59}, "O3": {"Vzz_1e21_V_per_m2": 8.2, "asymmetry": 0.04, "isotope": "17O", "quadrupole_coupling_size_MHz": 5.07, "highest_NQR_line_MHz": 1.52}, "O4": {"Vzz_1e21_V_per_m2": 8.32, "asymmetry": 0.65, "isotope": "17O", "quadrupole_coupling_size_MHz": 5.15, "highest_NQR_line_MHz": 1.44}, "O5": {"Vzz_1e21_V_per_m2": 8.15, "asymmetry": 0.44, "isotope": "17O", "quadrupole_coupling_size_MHz": 5.05, "highest_NQR_line_MHz": 1.46}, "O6": {"Vzz_1e21_V_per_m2": -5.38, "asymmetry": 0.74, "isotope": "17O", "quadrupole_coupling_size_MHz": 3.33, "highest_NQR_line_MHz": 0.92}, "O7": {"Vzz_1e21_V_per_m2": 8.21, "asymmetry": 0.03, "isotope": "17O", "quadrupole_coupling_size_MHz": 5.08, "highest_NQR_line_MHz": 1.52}, "O8": {"Vzz_1e21_V_per_m2": 8.17, "asymmetry": 0.41, "isotope": "17O", "quadrupole_coupling_size_MHz": 5.06, "highest_NQR_line_MHz": 1.47}, "O9": {"Vzz_1e21_V_per_m2": -2.75, "asymmetry": 0.56, "isotope": "17O", "quadrupole_coupling_size_MHz": 1.7, "highest_NQR_line_MHz": 0.485}, "O10": {"Vzz_1e21_V_per_m2": 9.27, "asymmetry": 0.23, "isotope": "17O", "quadrupole_coupling_size_MHz": 5.74, "highest_NQR_line_MHz": 1.71}}}, "structure": {"cell": {"a": 6.999, "b": 7.636, "c": 9.217, "alpha": 107.31, "beta": 93.13, "gamma": 112}, "sites": [["Pb", "1a", 0, 0, 0], ["Bi", "2i", 0.1952, 0.6944, 0.6726], ["Bi", "2i", 0.3307, 0.124, 0.5088], ["Bi", "2i", 0.4378, 0.7904, 0.085], ["P", "2i", 0.0473, 0.2691, 0.7566], ["P", "2i", 0.3478, 0.4016, 0.259], ["O", "2i", 0.0458, 0.7874, 0.4157], ["O", "2i", 0.1258, 0.827, 0.1593], ["O", "2i", 0.1319, 0.2673, 0.2812], ["O", "2i", 0.1484, 0.5002, 0.8328], ["O", "2i", 0.2113, 0.178, 0.7589], ["O", "2i", 0.3266, 0.9043, 0.9], ["O", "2i", 0.3564, 0.332, 0.0857], ["O", "2i", 0.3778, 0.6232, 0.3164], ["O", "2i", 0.4437, 0.9697, 0.6339], ["O", "2i", 0.4805, 0.6219, 0.6455]], "relaxed_in": "r²SCAN", "starting_structure": "a measured one from the Crystallography Open Database"}, "ground_state": {"method": "r²SCAN", "program": "dft", "energy_above_hull_meV_per_atom": 0, "magnetic_order": "none"}, "notes_on_the_results": {"notes": ["By Löwdin's projections, Bi1's p orbital along the axis of Vzz holds 0.63 electrons, and the two across it 0.47 each on average; Bi2's p orbital along the axis of Vzz holds 0.59 electrons, and the two across it 0.48 each on average; Bi3's p orbital along the axis of Vzz holds 0.52 electrons, and the two across it 0.47 each on average. These counts move charge from anions to cations, so they compare only between sites with like neighbours, and to about 0.03 electron. In our tests an imbalance of under 0.2 electron followed the gradient poorly.", "Where the asymmetry is near 1, Vzz's sign and axis say little.", "The remaining notes are on the crystal's structure and ground state.", "Without spin–orbit coupling, a wide gap in r²SCAN of an oxide of Bi is typically within about 10% of the measured edge of absorption."]}, "run_times": {"this_property": ["r²SCAN single point with electric field gradients (31 atoms, 100 k-points, 800 eV cutoff): 43 s on 16 vCPUs (AMD EPYC).", "r²SCAN single point (31 atoms, 100 k-points): 32 s on 16 vCPUs (AMD EPYC).", "Together these used 20 vCPU-minutes."]}}